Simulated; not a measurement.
{"property": "binding energies and charge levels of a defect pair", "host": "4H-SiC", "formula": "SiC", "space_group": "P6_3mc", "defect": "B on a site of C next to P on a site of C", "symbol": "B_C–P_C", "method": "The defects' values and the gaps are calculated by DFT, and not measured. The main ones are the hybrid HSE06's, with r²SCAN's beside them where those were obtained. The program is the DFT code, a plane-wave PAW code, at 420 eV, with one mean-value k-point in each supercell. In every functional the cell is held at r²SCAN's lattice, and the host's sites and the distances between them are r²SCAN's. At each charge r²SCAN relaxed many starts in the small cell (sites, bonds made or broken, spins and random moves), and the best of those in the main cell. HSE06 then relaxed the best few at the charges that might be stable, with further starts where a carrier might settle on one atom. In the main cell the lowest states' energies add r²SCAN's change from that k-point to a 2×2×2 mesh. Charged cells have Kumagai and Oba's correction (Phys. Rev. B 89, 195205), by our own code, with the static permittivity. Band edges are the perfect crystal's in the same functional, a hybrid's from a coarse mesh plus r²SCAN's change to a fine one, and they aren't shifted to the measured gap. As a check of the size, r²SCAN's lowest structures were relaxed again in the large cell. There is no spin–orbit coupling, dispersion term or vibrational energy. Each run's spin is collinear and fixed. Open shells with no net spin were tried only on dangling bonds in a covalent crystal, or where some moments had turned over by themselves. Holes on separate anions were mostly tried only with parallel spins, so their net spin is undecided.", "known_error": "Against 60 measured levels of pairs, most of them in Si and none a deep one in an oxide, this method's HSE06 missed by 0.09 eV on average and by at most 0.42, so close levels or spins may be in the wrong order, and 14 of the 60 came out metastable or at or beyond a band's edge. Against 18 measured binding energies HSE06 missed by 0.21 eV on average and by at most 0.74, nearly always binding too strongly. Other functionals' values weren't checked against measurements. Levels in wide-gap oxides and nitrides are probably less sure, since they move with the share of exact exchange. The large cell moved about 95% of r²SCAN's levels and bindings by 0.09 eV or less, though it tends to move a layered host's further. Searching 61 defects again, with three times the random moves, found a lower state in HSE06 for 5 of them, by 0.2 to 0.5 eV, and at 7 of 183 stable charges.", "definitions": "The two parts are nearest neighbours of their kinds of site, and an interstitial lies beside its partner or on an atom beside it. A binding energy is the separate parts' energy less the pair's, so it's positive where they attract. At a fixed charge the parts share it in the cheapest way that their counted states allow, which may leave a hole (h⁺) or an electron (e⁻) to the crystal. At a given Fermi level each has its own stable charge, and electrons come and go at that level. A neutral defect is the lowest of its neutral state and its charged ones with their carriers given to the crystal, at the band's edge or self-trapped. Each charge has the lowest sites, shape and spin that were found for it, so a level may join states on unlike sites. Levels are thermodynamic. Stable charges, structures and unlabelled values are HSE06's. A level at or just beyond an edge is of a localised state, and may lie inside the real gap, above all where HSE06's is too narrow. Another functional's values are for the same charges, from its own valence band, and may lie outside its own gap. They're left out where no such state was obtained in it, or its lowest isn't counted. A state isn't counted if a carrier has over 30% of its weight spread on the far half of the atoms, so shallow, hydrogen-like levels are missing, and such a donor or acceptor shows as charged across the gap. Nor is one in which the host breaks down at an extreme charge, by joining its anions with more holes than the parts bring or by further atoms leaving their sites, though most that have a milder charge's shape do count, as do most pairs with v_O at +2. Such states weren't searched in full. A state's energy is its cell's less the perfect cell's, with its electrons exchanged at the valence band's top and no reservoir for its atoms. Its nearest atoms are in Å from its middle. An atom's moment is the spin in its share of the cell, which can be a neighbour's dangling bond's. A small v is a vacancy.", "notes_with_values_in_HSE06_unless_they_name_another_method": [], "band_gap_eV": {"HSE06": 3.14, "r2SCAN": 2.6}, "binding_energies": {"at_fixed_charge": [{"reaction": "B_C(0) + P_C(+1) → B_C–P_C(+1)", "binding_eV": {"HSE06": 0.31, "r2SCAN": 0.29, "r2SCAN_in_the_large_cell": 0.32}}, {"reaction": "B_C(-1) + P_C(+1) → B_C–P_C(0)", "binding_eV": {"HSE06": 0.49, "r2SCAN": 0.5, "r2SCAN_in_the_large_cell": 0.5}}], "by_fermi_level_in_HSE06": [{"fermi_level": "the valence band's top", "reaction": "B_C(+1) + P_C(+1) + e⁻ → B_C–P_C(+1)", "binding_eV": {"HSE06": 0.21}}, {"fermi_level": "mid-gap", "reaction": "B_C(-1) + P_C(+1) → B_C–P_C(0)", "binding_eV": {"HSE06": 0.49}}, {"fermi_level": "the conduction band's bottom", "reaction": "B_C(-1) + P_C(+1) → B_C–P_C(0)", "binding_eV": {"HSE06": 0.49}}], "between_neutral_defects_in_HSE06": {"binding_eV": {"HSE06": 3.04}, "with_their_carriers_in_the_crystal": ["P_C(+1)"]}, "further_apart_in_r2SCAN": {"charge": 0, "about": "Some pairings beyond nearest neighbours, on the nearest pair's kinds of site, each relaxed once at its spin, with no search. A negative energy means that it's bound more strongly.", "pairings": [{"sites_apart_Å": 4.35, "energy_above_the_nearest_pair_eV": {"r2SCAN": 0.15}}, {"sites_apart_Å": 4.36, "energy_above_the_nearest_pair_eV": {"r2SCAN": 0.13}}, {"sites_apart_Å": 4.36, "energy_above_the_nearest_pair_eV": {"r2SCAN": 0.14}}]}}, "stable_charges_in_HSE06": [1, 0], "charge_transition_levels": [{"transition": "(+1/0)", "above_valence_band_eV": {"HSE06": 0.41, "r2SCAN": 0.13, "r2SCAN_in_the_large_cell": 0.14}, "below_conduction_band_in_HSE06_eV": 2.73}], "parts_alone": {"B_C": {"stable_charges_in_HSE06": [1, 0, -1], "charge_transition_levels": [{"transition": "(+1/0)", "above_valence_band_eV": {"HSE06": 0.09, "r2SCAN": -0.1, "r2SCAN_in_the_large_cell": -0.04}, "below_conduction_band_in_HSE06_eV": 3.05}, {"transition": "(0/-1)", "above_valence_band_eV": {"HSE06": 0.6, "r2SCAN": 0.34, "r2SCAN_in_the_large_cell": 0.31}, "below_conduction_band_in_HSE06_eV": 2.54}]}, "P_C": {"stable_charges_in_HSE06": [1], "charge_transition_levels": []}}, "states": [{"method": "HSE06, with r²SCAN's change to the finer mesh in its energy", "charge": 3, "stable_for_fermi_levels_eV": null, "net_spin_μB": 1, "structure": "One B lies on a 4-fold site of C, with 4 Si at 1.95 to 2.19 Å. One P lies on a 4-fold site of C, with 4 Si at 2.16 to 2.23 Å. Those two atoms are 2.85 Å apart. Its largest moments, in μB, are 0.19 on B.", "energy_eV": {"HSE06": -406.782}, "of_which_Kumagai_Oba_correction_eV": 1.489}, {"method": "HSE06, with r²SCAN's change to the finer mesh in its energy", "charge": 2, "stable_for_fermi_levels_eV": null, "net_spin_μB": 0, "structure": "One B lies on a 4-fold site of C, with 4 Si at 1.94 to 2.19 Å. One P lies on a 4-fold site of C, with 4 Si at 2.16 to 2.23 Å. Those two atoms are 2.81 Å apart.", "energy_eV": {"HSE06": -407.542}, "of_which_Kumagai_Oba_correction_eV": 0.724}, {"method": "HSE06, with r²SCAN's change to the finer mesh in its energy", "charge": 1, "stable_for_fermi_levels_eV": [0.0, 0.41], "net_spin_μB": 1, "structure": "One B lies on a 4-fold site of C, with 4 Si at 1.93 to 2.01 Å. One P lies on a 4-fold site of C, with 4 Si at 2.15 to 2.17 Å. Those two atoms are 3.02 Å apart. Its largest moments, in μB, are 0.34 on B and 0.11 on Si.", "energy_eV": {"HSE06": -407.689}, "of_which_Kumagai_Oba_correction_eV": 0.212, "nearest_atoms": ["B 0.78 1.29 -0.01", "P -0.78 -1.29 0.01", "Si -0.88 0.72 0.80", "Si 2.35 0.41 0.70", "Si 0.73 1.32 -1.94", "Si 0.71 3.17 0.71", "Si 0.95 -2.34 0.75", "Si -0.80 -1.33 -2.15", "Si -2.54 -2.33 0.74"], "next_state_found": {"method": "HSE06, with r²SCAN's change to the finer mesh in its energy", "higher_by_eV": {"HSE06": 0.03}, "net_spin_μB": 1, "structure": "One B lies on a 4-fold site of C, with 4 Si at 1.93 to 2.00 Å. One P lies on a 4-fold site of C, with 4 Si at 2.15 to 2.17 Å. Those two atoms are 3.01 Å apart. Its largest moments, in μB, are 0.35 on B, 0.11 on Si and 0.10 on P."}}, {"method": "HSE06, with r²SCAN's change to the finer mesh in its energy", "charge": 0, "stable_for_fermi_levels_eV": [0.41, 3.14], "net_spin_μB": 0, "structure": "One B lies on a 4-fold site of C, with 4 Si at 1.89 to 1.91 Å. One P lies on a 4-fold site of C, with 4 Si at 2.15 Å. Those two atoms are 3.13 Å apart.", "energy_eV": {"HSE06": -407.279}, "of_which_Kumagai_Oba_correction_eV": 0, "nearest_atoms": ["B 0.00 0.89 1.29", "P 0.00 -0.89 -1.29", "Si 0.00 1.14 -0.59", "Si 0.00 2.69 1.90", "Si 1.57 -0.02 1.89", "Si -1.57 -0.02 1.88", "Si 1.74 -1.90 -0.55", "Si -1.75 -1.91 -0.56", "Si 0.00 -0.91 -3.44"], "next_state_found": {"method": "HSE06, with r²SCAN's change to the finer mesh in its energy", "higher_by_eV": {"HSE06": 0.04}, "net_spin_μB": 0, "structure": "One B lies on a 4-fold site of C, with 4 Si at 1.89 to 1.91 Å. One P lies on a 4-fold site of C, with 4 Si at 2.13 to 2.16 Å. Those two atoms are 3.14 Å apart."}}], "search": {"charges_tried": [-2, -1, 0, 1, 2, 3, 4], "r2SCAN_relaxations_in_the_small_cell": 375, "r2SCAN_relaxations_in_the_main_cell": 38, "HSE06_relaxations": 17}, "host_crystal": {"lattice": "relaxed in r²SCAN", "primitive_cell_Å": ["3.0775 0.0000 0.0000", "-1.5388 2.6652 0.0000", "0.0000 0.0000 10.0765"], "atoms_Å": ["Si 0.0000 0.0000 10.0762", "Si 0.0000 0.0000 5.0380", "Si 0.0000 1.7768 2.5194", "Si 1.5388 0.8884 7.5577", "C 0.0000 0.0000 1.8885", "C 0.0000 0.0000 6.9268", "C 0.0000 1.7768 4.4143", "C 1.5388 0.8884 9.4526"], "static_permittivity_in_r2SCAN_xx_yy_zz": [9.7, 9.7, 10.4], "supercells": {"small": {"atoms": 96, "nearest_image_Å": 10.7}, "main": {"atoms": 160, "nearest_image_Å": 12.3, "matrix": [[0, 4, 0], [2, -1, -1], [-5, -2, 0]], "k_point": [0.188, 0.145, 0.25]}, "large": {"atoms": 320, "nearest_image_Å": 15.9}}}, "run_times": ["search of many r²SCAN relaxations, four at a time, in the small cell, 11 runs (96 atoms): 563 to 870 s each on 16 vCPUs (AMD EPYC).", "r²SCAN relaxation, in the main cell, 43 runs: 28 to 146 s each on 8 vCPUs (AMD EPYC, Intel Xeon).", "HSE06 band edges, in the primitive cell (8 atoms): 8 s on 32 vCPUs (AMD EPYC).", "r²SCAN band edges, in the primitive cell, 2 runs (8 atoms): 6 to 10 s each on 32 vCPUs (AMD EPYC).", "HSE06 relaxation, in the main cell, 18 runs: 5 to 16 s each on one H100.", "r²SCAN single point, in the main cell on 2×2×2 k-points, 32 runs: 31 to 107 s each on 16 vCPUs (AMD EPYC, Intel Xeon).", "r²SCAN single point, in the main cell, 12 runs: 19 to 51 s each on 8 vCPUs (AMD EPYC).", "r²SCAN relaxation, in the large cell: 31 s on 32 vCPUs (AMD EPYC).", "r²SCAN relaxation, in the large cell, 3 runs: 4 to 7 s each on one H100."]}